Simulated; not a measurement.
{"formula": "Mg7Sn", "space_group": "I4/mmm", "property": "surface energy and work function", "of": {"face": "(1 0 1)", "termination": "half a plane of Sn, with Mg at 0.54 Å beneath it as cut"}, "method": {"name": "r²SCAN on a slab", "program": "dft", "known_error": "In our r²SCAN tests, work functions were 0.2 eV too low on average and up to 0.7 (37 faces of 16 crystals), and five elements' mean surface energies within 21% of measurement; compounds' are untested."}, "notes": ["The surface stress is rough: in our test on one face of a metal, it went from 0.8 to 1.9 N/m with the mesh and the thickness.", "The cut leaves half of one plane on each side, and a face that ends in a whole plane can have very different values.", "The cut breaks 29.0 Mg–Mg (3.15 to 3.21 Å) and 14.5 Mg–Sn (3.16 Å) bonds per nm², for the two new faces together.", "The slab is bare and stoichiometric. A learned potential (PET-OMat) chose its cut and starting positions, from which r²SCAN relaxed it. A reconstruction may have been missed, and no other thickness was tried.", "The values leave out spin–orbit coupling."], "values": {"surface_energy_J_per_m2": 0.81, "work_function_eV": 3.9, "tensile_surface_stress_averaged_over_directions_N_per_m": 0.8, "outer_atoms_move_out_from_slab_middle_A": {"Sn": -0.15}}, "structure": {"cell": {"a": 4.476, "c": 17.97}, "sites": [["Mg", "2a", 0, 0, 0], ["Mg", "4e", 0, 0, 0.2479], ["Mg", "8g", 0, 0.5, 0.1243], ["Sn", "2b", 0, 0, 0.5]], "relaxed_in": "r²SCAN", "starting_structure": "a calculated one from the Alexandria database", "slab": {"atoms": 48, "thickness_A": 13.0, "surface_cell": {"a": 8.95, "b": 9.53, "gamma": 103.6}}}, "ground_state": {"method": "r²SCAN", "program": "dft", "energy_above_hull_meV_per_atom": 42, "magnetic_order": "none"}, "notes_on_the_results": {"notes": ["Another cut of this face gives 0.79 J/m², as the mean of its two sides."]}, "run_times": {"this_property": ["The learned potential PET-OMat, first guess at the structure, which DFT may not use (8 atoms): 9 s on 4 vCPUs (AMD EPYC).", "The learned potential PET-OMat, screening and relaxations of candidate slabs, 3 runs (at most 112 atoms): from 31 s (1 face) to 3.4 min (14 faces) on 16 vCPUs (AMD EPYC), summing to 4.7 min.", "r²SCAN relaxation in a fixed cell, 5 runs (cell with vacuum): from 10 s (16 atoms, 81 k-points, 4 steps) to 2.0 min (48 atoms, 20 k-points, 4 steps) on 16 vCPUs (Intel Xeon), summing to 4.5 min.", "r²SCAN single point, 7 runs: from 12 s (16 atoms, 169 k-points, cell with vacuum) to 2.1 min (48 atoms, 42 k-points, cell with vacuum) on 16 vCPUs (Intel Xeon), summing to 6.6 min.", "r²SCAN single point, 2 runs (8 atoms): 85 s (1,352 k-points) and 2.1 min (1,170 k-points) on 4 vCPUs (Intel Xeon).", "Together these used 4.5 vCPU-hours.", "These runs were for 5 cuts of its faces together."]}}